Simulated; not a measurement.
{"material": "amorphous SiO₂/largely crystalline HfO₂ with an oxide layer of 75% Nd and 25% Dy", "family": "dipole layers between amorphous silica and largely crystalline hafnia", "design": {"dopant": "Dy", "codopant": "Nd", "share": 75}, "added_cations_1e14_per_cm2": {"Dy": 1.81, "Nd": 5.44}, "method": "Learned potentials made this structure. NEP89 quenched the two films, and PET-MAD relaxed them, and then, with every mass set to 25 u, melted the middle of the stack at 5000 K, held it at 3200 K for 4.5 ps, cooled it to 1400 K in 9 ps and then to 100 K, and relaxed it. r²SCAN in our DFT code at 500 eV (PAW, Γ point, dipole correction) then relaxed it for up to 12 steps, towards 0.12 eV/Å. Atoms tagged 0 stayed where the potentials put them, and those tagged 2 moved as one body. The undoped stacks' and crystalline oxides' values were calculated beforehand in our DFT code, with the same PAW files. A threshold shift is the vacuum step of a blank, which is the same stack with a layer of HfO₂, less this stack's. The learned potential is poor for open 4f shells, so it melted Y in place of Dy, and only the DFT relaxation tells the two apart. There Dy is trivalent, with its 4f electrons held in the core, so their levels are left out of the gap. The learned potential is poor for open 4f shells, so it melted La in place of Nd, and only the DFT relaxation tells the two apart. There Nd is trivalent, with its 4f electrons held in the core, so their levels are left out of the gap.", "check_against_measurements": "This method missed its check: for six elements, differences between mean shifts were 0.32 V off, where 0.25 was allowed and predicting no change gives 0.44. That supports a large change's direction, and not its size. The other quantities are unchecked. Measured with Dy alone, in other stacks: about −0.25 V from a 1 nm cap, of which an unknown share reached the interface (Van Elshocht et al., Journal of Vacuum Science and Technology B 27, 209, 2009). No measured shift was compared for Nd.", "limits": "There is no silicon channel, gate metal or fixed charge, and the layer was put at the interface by hand. The potentials have no explicit long-range electrostatics. PET-MAD's energies favour large dipoles more than r²SCAN's do, so it probably exaggerates differences between layers. The slab's free faces can set its gap. The melt's height is fixed by an assumed volume for each oxide, which the added thickness mostly repeats.", "note": "This is one small glass. Its step scatters from glass to glass by 0.6 to 1.2 V, depending on the layer, so only the mean of many is a prediction. A state's shares are as our DFT code divides it among the atoms, and another division would give other shares.", "caution": "Some of these results are doubtful; see the notes after them.", "zero_of_the_shifts": "The blank only adds HfO₂ to HfO₂, which should shift nothing, yet its vacuum step lies 0.26 ± 0.05 V from that of the stack with no layer, for an unknown cause. So the zero of these shifts is unsure by about that much, and those from the blank were mostly more negative than the measured ones.", "threshold_shift_of_all_cells_V": {"mean": -0.584, "standard_error": 0.072, "cells": 128, "mean_from_the_stack_with_no_layer": -0.319}, "r2SCAN": {"vacuum_step_hafnia_less_silica_eV": -1.371, "slab_gap_eV": 4.236, "highest_filled_state_shares": {"Si": 0.02, "O": 0.94, "Hf": 0.01, "Nd": 0.01, "Dy": 0.01}, "lowest_empty_state_shares": {"Si": 0.0, "O": 0.42, "Hf": 0.57, "Nd": 0.01, "Dy": 0.0}, "threshold_shift_V": -1.031, "largest_force_left_eV_per_angstrom": 0.12, "dopants": {"Dy": {"effective_coordination_number": 6.07, "oxygen_bond_angstrom": 2.305, "share_of_its_oxygens_on_Si": 0.75, "share_of_its_oxygens_on_Hf": 0.33}, "Nd": {"effective_coordination_number": 5.24, "oxygen_bond_angstrom": 2.373, "share_of_its_oxygens_on_Si": 0.5, "share_of_its_oxygens_on_Hf": 0.5}}, "Si_O_Si_bridges": 39, "oxygens_on_one_Si": 18, "O_O_bonds": 0}, "structure_from_the_learned_potentials": {"cell_angstrom": [10.5, 10.5, 29.0], "elements": "Si O O O O O Si Si Si O O Si O O O O Si O Si O O Si Si O O O Si O O Si O O Si Si O Si O Si O O Si Si Si O O O O O Si O O O O O O O O O Si O O O Si O Si O Si O O O Si O Hf Hf Hf O O O O O O O O O O O O Hf Hf Hf O O Hf Hf Hf O Hf Hf O Hf Hf O O O O O Hf O O O Hf Hf O Hf O O O Hf O Hf O O O O O O O O Hf O O O O O O Hf Hf Hf O Hf O O O O O Nd O O Nd O Dy Nd O O O Dy O O Nd Nd O Nd O O", "tags": "11100010111010010101100000010100011110001100100101010010101101101001010122221122211221111112112221212121112211112111221221111222221221212221112211111111111111111111", "positions_angstrom": [[9.048, 6.448, 11.146], [9.039, 5.615, 9.709], [5.538, 0.836, 10.217], [1.648, 9.165, 5.432], [3.771, 7.743, 5.054], [7.476, 1.032, 5.695], [1.921, 0.207, 14.81], [8.667, 5.42, 8.108], [6.458, 3.193, 12.765], [0.941, 1.984, 11.172], [3.536, 2.308, 10.571], [5.131, 8.196, 5.841], [9.502, 0.146, 12.089], [7.151, 5.95, 7.988], [3.136, 3.356, 6.998], [8.884, 8.104, 11.004], [9.757, 3.975, 6.086], [7.925, 5.815, 12.114], [4.71, 3.02, 6.97], [9.815, 5.198, 16.241], [1.874, 3.982, 9.426], [0.182, 9.459, 6.048], [2.316, 7.725, 5.75], [6.136, 0.165, 7.717], [9.752, 8.157, 5.711], [8.655, 4.036, 7.274], [6.038, 0.501, 6.158], [5.768, 8.838, 9.748], [9.465, 2.635, 5.281], [2.116, 3.047, 10.78], [4.958, 1.707, 6.032], [1.26, 6.576, 5.331], [10.224, 6.617, 5.896], [4.848, 7.813, 10.6], [1.579, 9.87, 11.929], [5.083, 2.391, 10.098], [8.06, 3.219, 13.166], [5.891, 5.716, 7.0], [1.317, 1.88, 8.299], [0.708, 3.971, 6.803], [6.35, 10.269, 9.293], [1.878, 3.079, 13.636], [0.189, 0.71, 8.458], [9.818, 6.382, 7.467], [3.269, 6.896, 14.093], [0.458, 9.828, 7.624], [9.933, 0.17, 5.332], [5.666, 4.243, 13.714], [9.016, 1.282, 6.049], [1.761, 0.838, 16.297], [6.062, 6.858, 5.825], [0.05, 0.072, 9.885], [9.345, 1.273, 7.669], [4.539, 5.926, 7.891], [3.48, 7.582, 9.711], [2.402, 7.455, 7.361], [10.415, 6.252, 12.07], [9.585, 5.311, 5.158], [0.513, 0.412, 11.39], [2.286, 3.809, 12.217], [4.741, 8.423, 7.412], [7.223, 9.692, 12.49], [8.0, 1.294, 17.078], [5.104, 2.772, 8.514], [8.352, 9.609, 11.338], [5.697, 9.625, 5.335], [1.774, 3.389, 7.868], [6.096, 1.688, 13.27], [5.662, 4.224, 6.4], [5.571, 6.474, 10.976], [3.788, 7.325, 8.168], [7.86, 10.269, 9.904], [4.352, 4.618, 23.506], [7.853, 9.871, 23.524], [6.102, 1.954, 22.409], [7.852, 0.839, 22.132], [6.2, 7.394, 20.211], [5.767, 8.549, 14.875], [6.104, 8.577, 23.893], [4.354, 3.366, 21.921], [7.856, 8.62, 21.939], [3.914, 2.146, 17.988], [3.749, 9.596, 17.834], [6.1, 5.766, 23.939], [6.099, 0.52, 23.945], [6.179, 2.295, 20.314], [5.916, 9.945, 19.794], [9.726, 6.272, 17.867], [4.276, 8.802, 19.7], [2.523, 5.916, 18.697], [7.154, 7.93, 17.876], [4.352, 0.838, 22.124], [6.15, 6.201, 18.41], [0.968, 3.269, 19.874], [4.352, 9.873, 23.521], [0.852, 0.84, 22.125], [0.852, 4.62, 23.511], [7.775, 3.451, 19.727], [4.355, 8.618, 21.938], [7.52, 8.098, 15.801], [7.851, 4.618, 23.51], [0.736, 9.575, 14.819], [2.602, 0.523, 23.942], [5.572, 4.33, 18.8], [8.495, 9.67, 15.162], [3.288, 9.888, 14.625], [2.604, 7.208, 22.418], [9.599, 3.326, 23.884], [8.1, 5.367, 18.892], [0.991, 2.138, 18.306], [4.356, 3.011, 19.744], [0.949, 8.606, 19.772], [9.605, 8.579, 23.895], [7.564, 8.955, 19.591], [5.754, 6.026, 16.452], [0.428, 3.643, 14.085], [7.853, 6.094, 22.126], [9.602, 1.957, 22.413], [2.925, 5.044, 16.983], [9.604, 7.21, 22.419], [2.604, 5.767, 23.939], [2.552, 7.358, 20.316], [0.652, 9.938, 18.296], [9.507, 7.914, 19.982], [2.597, 1.952, 20.287], [2.604, 3.327, 23.877], [0.848, 3.366, 21.927], [9.604, 0.522, 23.946], [2.602, 1.956, 22.408], [7.852, 3.367, 21.924], [5.983, 3.25, 11.158], [9.602, 5.767, 23.939], [0.854, 6.091, 22.125], [1.082, 7.262, 18.197], [0.853, 8.617, 21.937], [10.124, 9.904, 16.512], [0.852, 9.873, 23.52], [6.103, 7.209, 22.418], [6.101, 3.325, 23.878], [2.482, 0.658, 18.342], [9.479, 7.984, 16.805], [2.816, 4.421, 19.935], [4.354, 6.092, 22.12], [2.602, 8.579, 23.891], [7.917, 2.605, 18.001], [1.911, 7.704, 12.591], [9.549, 2.622, 20.282], [6.864, 1.397, 15.931], [5.855, 6.516, 13.22], [0.544, 4.848, 18.694], [9.226, 5.088, 13.784], [3.848, 7.877, 16.054], [4.244, 8.442, 11.965], [2.907, 3.362, 14.842], [7.902, 6.64, 14.621], [8.136, 1.024, 14.059], [2.573, 9.902, 20.03], [4.257, 7.066, 18.461], [4.798, 3.76, 16.102], [4.982, 10.245, 13.126], [1.749, 1.412, 13.686], [0.91, 3.465, 16.453], [8.266, 10.414, 17.976], [9.427, 1.38, 16.164]]}, "structure_after_r2SCAN": {"cell_angstrom": [10.5, 10.5, 29.0], "elements": "Si O O O O O Si Si Si O O Si O O O O Si O Si O O Si Si O O O Si O O Si O O Si Si O Si O Si O O Si Si Si O O O O O Si O O O O O O O O O Si O O O Si O Si O Si O O O Si O Hf Hf Hf O O O O O O O O O O O O Hf Hf Hf O O Hf Hf Hf O Hf Hf O Hf Hf O O O O O Hf O O O Hf Hf O Hf O O O Hf O Hf O O O O O O O O Hf O O O O O O Hf Hf Hf O Hf O O O O O Nd O O Nd O Dy Nd O O O Dy O O Nd Nd O Nd O O", "tags": "11100010111010010101100000010100011110001100100101010010101101101001010122221122211221111112112221212121112211112111221221111222221221212221112211111111111111111111", "positions_angstrom": [[9.022, 6.594, 11.097], [9.03, 5.679, 9.707], [5.505, 0.869, 10.233], [1.648, 9.165, 5.432], [3.771, 7.743, 5.054], [7.476, 1.032, 5.695], [1.92, 0.381, 14.647], [8.667, 5.42, 8.108], [6.34, 3.363, 12.68], [0.898, 2.063, 11.087], [3.493, 2.331, 10.546], [5.131, 8.196, 5.841], [9.505, 0.278, 12.047], [7.151, 5.95, 7.988], [3.136, 3.356, 6.998], [8.897, 8.246, 10.928], [9.757, 3.975, 6.086], [7.878, 6.043, 12.076], [4.71, 3.02, 6.97], [9.81, 5.481, 15.984], [1.866, 4.044, 9.379], [0.182, 9.459, 6.048], [2.316, 7.725, 5.75], [6.136, 0.165, 7.717], [9.752, 8.157, 5.711], [8.655, 4.036, 7.274], [6.038, 0.501, 6.158], [5.805, 8.864, 9.733], [9.465, 2.635, 5.281], [2.09, 3.108, 10.723], [4.958, 1.707, 6.032], [1.26, 6.576, 5.331], [10.224, 6.617, 5.896], [4.854, 7.867, 10.583], [1.594, 9.946, 11.9], [5.043, 2.426, 10.089], [7.939, 3.437, 13.067], [5.891, 5.716, 7.0], [1.317, 1.88, 8.299], [0.708, 3.971, 6.803], [6.343, 10.319, 9.295], [1.8, 3.205, 13.514], [0.189, 0.71, 8.458], [9.818, 6.382, 7.467], [3.21, 7.06, 13.975], [0.458, 9.828, 7.624], [9.933, 0.17, 5.332], [5.545, 4.403, 13.64], [9.016, 1.282, 6.049], [1.594, 1.086, 16.08], [6.062, 6.858, 5.825], [0.067, 0.065, 9.879], [9.345, 1.273, 7.669], [4.539, 5.926, 7.891], [3.474, 7.625, 9.704], [2.402, 7.455, 7.361], [10.394, 6.397, 12.021], [9.585, 5.311, 5.158], [0.524, 0.485, 11.365], [2.234, 3.94, 12.112], [4.741, 8.423, 7.412], [7.21, 9.862, 12.411], [7.851, 1.507, 16.874], [5.104, 2.772, 8.514], [8.362, 9.743, 11.292], [5.697, 9.625, 5.335], [1.774, 3.389, 7.868], [6.003, 1.845, 13.129], [5.662, 4.224, 6.4], [5.496, 6.504, 10.994], [3.788, 7.325, 8.168], [7.865, 10.39, 9.857], [4.143, 4.985, 23.249], [7.643, 10.238, 23.268], [5.893, 2.321, 22.153], [7.643, 1.206, 21.875], [5.999, 7.693, 19.948], [5.7, 8.74, 14.656], [5.895, 8.943, 23.637], [4.144, 3.732, 21.665], [7.647, 8.987, 21.682], [3.738, 2.479, 17.735], [3.567, 9.901, 17.602], [5.891, 6.132, 23.682], [5.89, 0.886, 23.689], [5.967, 2.606, 20.071], [5.744, 10.242, 19.547], [9.591, 6.538, 17.606], [4.104, 9.115, 19.448], [2.357, 6.234, 18.482], [6.947, 8.226, 17.595], [4.143, 1.205, 21.867], [5.977, 6.504, 18.16], [0.756, 3.568, 19.613], [4.143, 10.239, 23.264], [0.643, 1.206, 21.868], [0.643, 4.986, 23.255], [7.547, 3.751, 19.449], [4.146, 8.985, 21.681], [7.482, 8.394, 15.584], [7.642, 4.985, 23.253], [0.782, 9.701, 14.671], [2.393, 0.889, 23.685], [5.423, 4.63, 18.591], [8.523, 9.89, 14.899], [3.344, 10.158, 14.585], [2.395, 7.575, 22.162], [9.39, 3.693, 23.628], [7.93, 5.653, 18.582], [0.825, 2.457, 18.041], [4.151, 3.337, 19.504], [0.762, 8.922, 19.53], [9.396, 8.945, 23.638], [7.396, 9.267, 19.323], [5.517, 6.248, 16.219], [0.326, 3.709, 13.949], [7.644, 6.46, 21.869], [9.392, 2.324, 22.157], [2.78, 5.299, 16.802], [9.395, 7.576, 22.163], [2.395, 6.134, 23.682], [2.375, 7.682, 20.073], [0.478, 10.273, 18.099], [9.321, 8.22, 19.779], [2.396, 2.271, 20.032], [2.394, 3.694, 23.62], [0.639, 3.733, 21.671], [9.394, 0.888, 23.689], [2.393, 2.322, 22.151], [7.643, 3.733, 21.668], [5.907, 3.389, 11.071], [9.393, 6.134, 23.683], [0.645, 6.458, 21.869], [0.916, 7.567, 17.974], [0.644, 8.984, 21.681], [10.09, 10.186, 16.253], [0.643, 10.24, 23.264], [5.894, 7.576, 22.161], [5.892, 3.691, 23.622], [2.308, 0.959, 18.119], [9.36, 8.281, 16.639], [2.623, 4.735, 19.708], [4.145, 6.458, 21.864], [2.393, 8.946, 23.635], [7.677, 2.851, 17.75], [1.926, 7.745, 12.346], [9.336, 2.938, 20.017], [6.733, 1.498, 15.712], [5.773, 6.661, 13.23], [0.39, 5.159, 18.462], [9.158, 5.253, 13.706], [3.801, 8.148, 15.859], [4.251, 8.559, 11.908], [2.794, 3.554, 14.728], [7.796, 6.806, 14.571], [8.061, 1.258, 13.871], [2.402, 10.219, 19.801], [4.077, 7.374, 18.201], [4.646, 4.037, 15.964], [4.977, 10.364, 13.029], [1.788, 1.548, 13.49], [0.929, 3.828, 16.255], [8.102, 10.66, 17.806], [9.284, 1.607, 15.984]]}, "notes_on_the_results": {"known_limit": "Where our DFT code holds a lanthanide's 4f shell in the core, it uses pslibrary's PAW files with an added f projector. That projector was set by agreement with VASP, so a repeat in VASP isn't wholly independent. "}, "run_times": ["melt and quench of 2 cells with the learned potential PET-MAD, 64 runs (164 atoms): 2,217 to 6,336 s each on 4 vCPUs (AMD EPYC, Intel Xeon).", "r²SCAN relaxation in our DFT code, 128 runs (164 atoms): 153 to 1,060 s each on 16 vCPUs (AMD EPYC, Intel Xeon).", "HSE06 single point in our DFT code, 4 runs (164 atoms): 430 to 1,171 s each on 16 vCPUs (AMD EPYC, Intel Xeon)."]}